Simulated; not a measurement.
{"formula": "Li4VN3", "space_group": "Ibca", "property": "refractive index and optical absorption", "method": {"name": "r²SCAN by independent particles, moved to HSE06's gap, without excitons, local fields, phonons or spin–orbit coupling", "program": "dft", "known_error": "In our tests on 54 crystals with direct gaps over 1.2 eV, it missed the refractive index measured below the gap by 3% on average, while Abbe numbers were about a quarter too high, and absorption near the edge was often only half the measured."}, "notes": ["The onsets share the error of HSE06's gap. In our tests on 150 semiconductors to which it gave 1 to 4 eV, HSE06 missed the measured gap by 0.3 eV on average, and was up to about 1 eV too narrow in ionic ones.", "The remaining notes are on the crystal's structure and ground state.", "The gap in r²SCAN is typically 20 to 30% too narrow, by our tests."], "structure": {"cell": {"a": 4.781, "b": 9.319, "c": 13.487}, "sites": [["Li", "8c", 0.1109, 0, 0.25], ["Li", "8e", 0, 0.25, 0.2244], ["Li", "16f", 0.0384, 0.035, 0.0811], ["V", "8e", 0, 0.25, 0.419], ["N", "8d", 0.25, 0.356, 0], ["N", "16f", 0.1644, 0.1264, 0.8394]], "relaxed_in": "r²SCAN", "starting_structure": "a guess, made by putting other elements into another crystal's structure, and relaxing or resizing it with learned potentials"}, "values": {"refractive_index_at_long_wavelengths": 2.38, "electronic_permittivity": 5.66, "refractive_index_at_589_nm": 2.53, "refractive_index_at_589_nm_by_polarisation": {"along a": 2.47, "along b": 2.49, "along c": 2.61}, "birefringence_at_long_wavelengths": 0.137, "birefringence_at_589_nm": 0.139, "abbe_number": 12, "onset_of_direct_absorption_at_1_per_μm_eV": 3.32, "onset_above_band_gap_eV": 0.25, "onset_of_direct_absorption_at_10_per_μm_eV": 3.42, "direct_absorption_at_589_nm_per_μm": 0, "efficiency_of_an_ideal_solar_cell_0.5_μm_thick_by_direct_absorption_percent": 2.1}, "ground_state": {"method": "r²SCAN", "program": "dft", "energy_above_hull_meV_per_atom": 0, "magnetic_order": "none"}, "notes_on_the_results": {"notes": ["Every transition is moved up by 0.76 eV, which makes the least direct gap 3.15 eV, as in HSE06. The band gap in HSE06 is 3.06 eV, and without phonons nothing is absorbed between the two.", "The transition across r²SCAN's least direct gap, at Γ, is forbidden or nearly so: its Kane energy 2|p|²/m is under 0.01 eV. The first transition at that point whose mean Kane energy is 1 eV or more lies 1.32 eV higher.", "Some polarisation reaches 1 per μm at 3.25 eV, and at 3.48 eV all of them do, a spread of 0.23 eV. By axis, it is first reached at 3.32 eV along a, 3.25 eV along b and 3.48 eV along c.", "Up to 10 eV, the mean ε₂, smoothed by 0.1 eV, has peaks of 9.0 at 4.7 eV, 7.0 at 6.4 eV and 5.2 at 8.6 eV.", "Sunlight (AM1.5G) offers 1.5 mA/cm² above the band gap of 3.06 eV, of which a film 500 nm thick on a mirror, with no reflection at its front, absorbs 0.8 by direct transitions. With only the radiative loss of a perfect absorber with that gap, a film's efficiency would be 2.1%."]}, "run_times": {"this_property": ["HSE06 single point with band energies (32 atoms, 45 k-points, bands at 8 k-points): 48 s on 16 vCPUs (Intel Xeon).", "r²SCAN single point with independent-particle optics (32 atoms, 72 k-points, 36-point k-mesh for the optics, 175 bands, k·p interpolation between the k-points): 64 s on 4 vCPUs (AMD EPYC).", "r²SCAN single point with independent-particle optics (32 atoms, 72 k-points, 1 k-point for the optics, 62 empty bands): 19 s on 4 vCPUs (AMD EPYC).", "Together these used 18 vCPU-minutes."]}}